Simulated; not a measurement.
{"formula": "Cs2As2OF10", "space_group": "P2_1/m", "property": "elastic stiffness", "method": {"name": "r²SCAN, from the stresses under small strains with the atoms relaxed, at 0 K", "program": "dft", "known_error": "In our tests of r²SCAN on semiconductors and insulators without moments, the bulk modulus was typically 6% from the measured one (167 crystals), and the shear modulus 4%, mostly too high (57)."}, "notes": ["The remaining notes are on the crystal's structure and ground state.", "The gap of a halide in r²SCAN is typically 25 to 35% too narrow, by our tests."], "caution": "Some of these results are doubtful; see the notes after them.", "structure": {"cell": {"a": 5.596, "b": 10.686, "c": 9.134, "beta": 104.79}, "sites": [["Cs", "4f", 0.1812, 0.0138, 0.2536], ["As", "2e", 0.2747, 0.25, 0.6147], ["As", "2e", 0.4885, 0.25, 0.981], ["O", "2e", 0.5037, 0.25, 0.7888], ["F", "2e", 0.0215, 0.25, 0.6923], ["F", "2e", 0.0658, 0.25, 0.4344], ["F", "2e", 0.4872, 0.25, 0.173], ["F", "2e", 0.5115, 0.25, 0.5226], ["F", "4f", 0.2664, 0.0846, 0.6079], ["F", "4f", 0.2623, 0.133, 0.9528], ["F", "4f", 0.2809, 0.6352, 0.9778]], "relaxed_in": "r²SCAN", "starting_structure": "a calculated one from the Materials Project"}, "values": {"bulk_modulus_GPa": null, "shear_modulus_GPa": null, "young_modulus_GPa": null, "poisson_ratio": null, "elastically_stable": null, "elastic_constants_GPa": null, "density_g_per_cm3": 3.91}, "ground_state": {"method": "r²SCAN", "program": "dft", "energy_above_hull_meV_per_atom": 3, "magnetic_order": "none"}, "notes_on_the_results": {"notes": ["A strain of about 1% moves atoms by up to 0.26 Å, too far for the stresses to be taken as linear in it, so there are no reliable elastic constants. The crystal is very soft along that motion, or unstable. Atoms of the site F6, counting that element's sites in the structure's order, move furthest, one of them roughly along [210], under the strain ε₂ = −1%, ε₄ = +1.5% (x along a and y in the plane of a and b).", "A linear fit to the stresses all the same gives, in GPa, C₁₁ = 19.3, C₁₂ = 8.2, C₁₃ = 9.2, C₂₂ = 26.1, C₂₃ = 11.1, C₃₃ = 25.9, C₄₄ = 5.0, C₅₅ = 4.4, C₆₆ = 3.9, C₁₅ = −1.5, C₂₅ = −3.8, C₃₅ = −3.2, C₄₆ = 0.5 (atoms relaxed under strains of about 1%, x along a and y in the plane of a and b). Hill's mean of those gives a bulk modulus of 13.3 GPa and a shear modulus of 5.2 GPa. These numbers may be far off, and don't count as results."]}, "run_times": {"this_property": ["r²SCAN relaxation in a fixed cell for the elastic constants, 8 runs (30 atoms, 40 k-points): from 25 s (5 steps) to 56 s (8 steps) on 16 vCPUs (AMD EPYC), summing to 5.3 min."]}}